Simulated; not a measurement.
{"formula": "CaAg4Si2", "space_group": "Cmmm", "property": "Bader charges", "method": {"name": "r²SCAN, with Bader's analysis of the density", "program": "our DFT code", "known_error": "In our tests on over 100 crystals, our DFT code's and VASP's mean charges of an element differed by 0.01 e in the median, and by about 0.3 e at most, in perchlorates, where our DFT code's match a calculation with all the electrons."}, "notes": ["A Bader charge is not an oxidation state: in a salt it's usually smaller, and in an alloy it also counts how the atoms share the space.", "Our own script averages the atoms' charges, and gives any maximum of the density on a bond between two like atoms of a non-metal or metalloid to those atoms.", "Electrons between the atoms, as in an electride, count as an atom's unless the density has a maximum there."], "values": {"mean_charges_e": {"Ca": 1.43, "Ag": -0.23, "Si": -0.26}, "mean_basin_volumes_Å3": {"Ca": 13.8, "Ag": 19.4, "Si": 19.3}}, "structure": {"cell": {"a": 4.275, "b": 14.21, "c": 4.277}, "sites": [["Ca", "2a", 0, 0, 0], ["Ag", "4i", 0, 0.3212, 0], ["Ag", "4j", 0, 0.1793, 0.5], ["Si", "4j", 0, 0.419, 0.5]], "relaxed_in": "r²SCAN", "starting_structure": "a calculated one from the Alexandria database"}, "ground_state": {"method": "r²SCAN", "program": "our DFT code", "energy_above_hull_meV_per_atom": 31, "magnetic_order": "none"}, "run_times": {"this_property": ["Our DFT code, r²SCAN single point with Bader charges (7 atoms, 672 k-points): 39 s on 4 vCPUs (Intel Xeon)."]}}